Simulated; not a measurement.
{"formula": "LaSb3Te6", "space_group": "P2_1/m", "property": "point defect", "of": {"defect": "Ni on Sb's site", "site": ["Sb", "2e", 0.3466, 0.25, 0.4537]}, "method": {"name": "r²SCAN+rVV10 supercell at one k-point, searched from several starting structures in PBEsol, corrected for its size, and set against HSE06's band edges", "program": "VASP 6.6.1, with our DFT code for the band edges and the permittivity, and pydefect 0.10.1 for the correction", "known_error": "Twenty-nine levels of Ti to Cu, nearly all in tetrahedral semiconductors, were 0.2 eV from measured ones on average, but both in gaps of over 3.5 eV were 0.8 too high; formation energies were 0.5 eV off for Schottky and Frenkel pairs, nearly all in halides, and a like calculation of neutral oxygen vacancies was 0.8 eV off."}, "notes": ["Charges from +1 to −3 were calculated, in a supercell of 60 atoms whose images lie 12.9 Å apart. There, at one mean-value k-point, away from Γ, VASP relaxed 30 defect structures with PBEsol, and then, with r²SCAN+rVV10, the best at each charge that the defect held. A relaxation stops, often at its first step in the second functional, once it is predicted to gain under 4 meV more in the first or 8 meV in the second, and that gain is counted. One that runs out of steps may have up to 50 meV left. The size correction (after Kumagai and Oba) uses a static permittivity of 23 to 55 by axis. Of three sites it is on the one that is lowest at a charge of −1, by 0.28 and 0.28 eV in PBEsol. Its other charges were started only there, and on another site its levels may differ.", "Only the nearest neighbours are listed, so longer bonds may be left out.", "The remaining notes are on the crystal's structure and ground state.", "Without spin–orbit coupling, a narrow gap in r²SCAN+rVV10 of a compound of Sb, Te, Hg or Tl can be too wide as well as too narrow.", "With spin–orbit coupling a gap in r²SCAN+rVV10 is usually too narrow, so it needn't be nearer the real one than the gap without."], "caution": "Some of these results are doubtful; see the notes after them.", "structure": {"cell": {"a": 13.04, "b": 4.298, "c": 13.028, "beta": 109.71}, "sites": [["La", "2e", 0.1941, 0.25, 0.0425], ["Sb", "2e", 0.3466, 0.25, 0.4537], ["Sb", "2e", 0.6073, 0.25, 0.1432], ["Sb", "2e", 0.9508, 0.25, 0.6917], ["Te", "2e", 0.1286, 0.25, 0.476], ["Te", "2e", 0.2346, 0.25, 0.798], ["Te", "2e", 0.5659, 0.25, 0.3867], ["Te", "2e", 0.6013, 0.25, 0.9208], ["Te", "2e", 0.756, 0.25, 0.7456], ["Te", "2e", 0.9743, 0.25, 0.1141]], "relaxed_in": "r²SCAN+rVV10", "starting_structure": "a guess, made by putting other elements into a known structure and scaling its cell"}, "values": {"stable_charges": null, "transition_levels": null, "formation_energy_with_fermi_level_at_valence_band_top_eV": null, "formation_energy_with_fermi_level_in_mid_gap_eV": null}, "ground_state": {"method": "r²SCAN+rVV10", "program": "our DFT code", "energy_above_hull_meV_per_atom": 33, "magnetic_order": "none"}, "notes_on_the_results": {"notes": ["The band edges are HSE06's, by our DFT code, 0.8 eV apart. Aligned by the mean electrostatic potential, HSE06's valence-band top lies 0.13 eV below r²SCAN+rVV10's, and its conduction-band bottom 0.11 eV above r²SCAN+rVV10's, whose gap is 0.59 eV with the supercell's settings. These values leave out spin–orbit coupling, which narrows the ground state's gap by 0.18 eV. Unless it is said below, a deep level stays put while those edges move, so its depth changes by that edge's shift.", "The defect's levels aren't settled, since at a charge of −3 a run didn't finish or didn't settle.", "The study goes on without counting those runs of the defect, so none of the numbers below is settled. As the Fermi level rises through the gap, the defect's charge goes from 0 to −1, then −2, then −3. (0/−1) isn't settled: at a charge of 0, a further hole may well be held like the one before it, but this method can't show by how much. (−1/−2) lies 0.69 eV above the valence-band top and 0.15 eV below the conduction-band bottom. (−2/−3) lies 0.83 eV above the valence-band top and 0.00 eV below the conduction-band bottom. It isn't known whether the defect can turn positive.", "At a charge of −1, with two unpaired electrons and 74% of the atoms' spin on one Ni, it has 6 Te at 2.65 to 3.09 Å, where Sb had 6 Te at 2.94 to 3.29 Å. At a charge of −2, with one unpaired electron and 82% of the atoms' spin on one Ni, it has 4 Te at 2.53 to 2.66 Å, where Sb had 6 Te at 2.94 to 3.29 Å (of which 2 Te are now 3.78 Å away), and lies 0.5 Å off the site. At a charge of −3, it has 4 Te at 2.53 to 2.66 Å and 1 Sb at 2.56 Å, where Sb had 6 Te at 2.94 to 3.29 Å (of which 2 Te are now 4.12 to 4.21 Å away), and lies 1.4 Å off the site, and 2 Te atoms have moved 0.6 to 0.8 Å towards the defect's site.", "Formation energy, not settled: 1.01 eV with the Fermi level in mid-gap (1.42 eV or less at the valence-band top and 0.44 eV at the conduction-band bottom), under the conditions of growth that favour the defect most, with chemical potentials, counted from the elements at 0 K, of −0.59 eV for Ni and −0.02 eV for Sb, in equilibrium with solid Sb₈Te₉, solid Sb₂Te₃ from the Materials Project and solid NiSb₂ from the Materials Project. These energies put the crystal 33 meV per atom above its competing phases of other formulas, so it is taken as level with them, which narrows the chemical potentials' range or fixes them.", "At a charge of −3 at least one starting structure didn't settle, or rearranged the whole cell, and is left out. Where Ni has a partly filled d or f shell, its levels are less sure, since r²SCAN misplaces such a shell. That near the conduction-band bottom, and at so high a charge, (−1/−2) and (−2/−3) may not lie in the gap at all, given the error of the correction for the cell's size.", "These further numbers aren't settled. A state at a charge of 0 isn't counted, since some of the charge is in a band. If it is counted, then by r²SCAN+rVV10's own states, at +1, 0, −1, −2 and −3, (0/−1) lies 0.12 eV inside the valence band. A carrier in a wide orbital is counted from its band edge there, and moves with it from r²SCAN to HSE06. The energy of so spread a hole depends on the cell. At its one k-point, the perfect crystal's highest filled level lies 0.18 eV below the valence-band top.", "The remaining notes are on the crystal's structure and ground state.", "The ground state's band edges weren't searched for again with spin–orbit coupling, so its gap with that may be too wide."]}, "run_times": {"this_property": ["Our DFT code, r²SCAN single point (20 atoms, 18 k-points): 24 s on 4 vCPUs (AMD EPYC).", "Our DFT code, r²SCAN single point (20 atoms, 56 k-points): 14 s on 16 vCPUs (AMD EPYC).", "Our DFT code, r²SCAN single point with band energies, 5 runs (20 atoms): from 13 s (36 k-points, bands at 4 k-points) to 44 s (40 k-points, bands at 86 k-points) on 16 vCPUs, summing to 2.1 min.", "Our DFT code, HSE06 single point with band energies (20 atoms, 18 k-points, bands at 3 k-points): 3.8 min on 32 vCPUs (Intel Xeon).", "Our DFT code, r²SCAN DFPT Γ-point phonons, permittivity and Born charges with their ground state (20 atoms, 56 k-points, 312-point k-mesh for the density and further k-points of its own for the field's response): 5.5 min on 32 vCPUs (AMD EPYC).", "pydefect, finite-size charge corrections, 35 runs: 1 to 3 s each on 4 vCPUs (AMD EPYC), summing to 77 s.", "Its runs, timed or not, include those on the perfect crystal, and any on an element, but not those behind its hull of competing phases."]}}